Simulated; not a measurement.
{"formula": "InGaF4", "space_group": "Cmcm", "property": "band gap", "method": {"name": "HSE06, without phonons or spin–orbit coupling, but for the values that name the coupling", "program": "dft", "known_error": "In our tests on 31 oxides and halides of Zn, Cd, Ga, In, Ge, Sn or Sb, HSE06's gap was nearly always narrower than the measured one, by 0.55 eV on average."}, "notes": ["HSE06's band edges were sought on its k-mesh, at points where the ground state's bands lie at or near their edges, and where its own levels pointed to a narrower gap. So a place that symmetry doesn't fix is usually taken from those bands, and is only rough.", "Coordinates of k are in the reciprocal axes of the conventional cell."], "values": {"band_gap_eV": 3.66, "gap_type": "indirect", "valence_top_at": "near k = (0.43, 0.03, 0)", "conduction_bottom_at": "zone-boundary point k = (0, 1, 0)", "least_direct_gap_eV": 4.13, "least_direct_gap_at": "near k = (0.5, 0.08, 0.39)", "band_gap_with_spin_orbit_eV": 3.65}, "structure": {"cell": {"a": 3.829, "b": 13.172, "c": 7.503}, "sites": [["In", "4c", 0, 0.2729, 0.25], ["Ga", "4a", 0, 0, 0], ["F", "4b", 0, 0.5, 0], ["F", "4c", 0, 0.0336, 0.25], ["F", "8f", 0, 0.1372, 0.5527]], "relaxed_in": "r²SCAN", "starting_structure": "a calculated one, made by putting other elements into a structure from the Materials Project or the Crystallography Open Database and relaxing it with the learned potential PET-OMat"}, "ground_state": {"method": "r²SCAN", "program": "dft", "energy_above_hull_meV_per_atom": 29, "band_gap_eV": 2.98, "magnetic_order": "none"}, "notes_on_the_results": {"notes": ["The gap with spin–orbit coupling is HSE06's, less the 0.01 eV that the coupling takes from the gap in r²SCAN on this structure.", "The remaining notes are on the crystal's structure and ground state.", "The crystal lies 29 meV per atom above another structure of this formula, one from OQMD in space group C2/c."]}, "run_times": {"this_property": ["HSE06 single point with band energies (12 atoms, 48 k-points, bands at 3 k-points): 11 s on 16 vCPUs (AMD EPYC).", "r²SCAN+SOC single point with band energies (12 atoms, 48 k-points, with a search for the band edges over many further k-points): 10 s on 16 vCPUs (AMD EPYC).", "Together these used 5.6 vCPU-minutes.", "Of these, the runs added for a study of the band edges with spin–orbit coupling (methods run: r²SCAN+SOC) used 2.7 vCPU-minutes.", "A calculation may also rest on runs that weren't added for it."]}}